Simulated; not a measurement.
{"formula": "PrNiIn4", "space_group": "Cmcm", "property": "Bader charges", "method": {"name": "r²SCAN, with Bader's analysis of the density", "program": "our DFT code", "known_error": "In our tests on ten compounds of lanthanides with 4f in the core, our DFT code's charge on the lanthanide was 0.03 to 0.08 e higher than VASP's, and no other element's differed by more."}, "notes": ["Sites are numbered by element in the order of the structure's list, and are given only where an element's atoms differ by 0.05 e or more.", "A Bader charge is not an oxidation state: in a salt it's usually smaller, and in an alloy it also counts how the atoms share the space.", "Our own script averages the atoms' charges, and gives any maximum of the density on a bond between two like atoms of a non-metal or metalloid to those atoms.", "Electrons between the atoms, as in an electride, count as an atom's unless the density has a maximum there.", "The remaining notes are on the crystal's structure and ground state.", "Pr is calculated as trivalent, with its 4f electrons held in the core, so their moment and levels are left out. Its PAW file is pslibrary's, regenerated with an added f projector that was set by agreement with VASP."], "values": {"mean_charges_e": {"Pr": 1.38, "Ni": -0.66, "In": -0.18}, "charges_of_unlike_sites_e": {"In1": -0.38, "In2": -0.18, "In3": -0.08}, "mean_basin_volumes_Å3": {"Pr": 22.9, "Ni": 16.5, "In": 24.1}}, "structure": {"cell": {"a": 4.457, "b": 16.854, "c": 7.22}, "sites": [["Pr", "4c", 0, 0.3835, 0.25], ["Ni", "4c", 0, 0.7259, 0.25], ["In", "4a", 0, 0, 0], ["In", "4c", 0, 0.5761, 0.25], ["In", "8f", 0, 0.1895, 0.0484]], "relaxed_in": "r²SCAN", "starting_structure": "a calculated one from the Materials Project"}, "ground_state": {"method": "r²SCAN", "program": "our DFT code", "energy_above_hull_meV_per_atom": 0, "magnetic_order_without_4f_moments": "none"}, "run_times": {"this_property": ["Our DFT code, r²SCAN single point with Bader charges (12 atoms, 360 k-points): 20 s on 16 vCPUs (AMD EPYC)."]}}